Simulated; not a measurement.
{"formula": "GeO2", "space_group": "P3_121", "property": "point defect", "of": {"defect": "Si on Ge's site"}, "method": {"name": "HSE06 supercell at one k-point, with the atoms relaxed from where r²SCAN left them after a search in PBEsol, and corrected for its size, with r²SCAN's changes of energy in a larger supercell of 162 atoms", "program": "VASP 6.6.1, with our DFT code for the band gap and the permittivities, and pydefect 0.10.1 for the correction", "known_error": "This sort of defect wasn't checked systematically, but donors' levels deeper than 0.1 eV were 0.3 eV from measured ones on average, and anion vacancies' 0.5 eV; those tests had no larger supercell and no relaxation in the hybrid."}, "notes": ["Charges from +2 to −2 were calculated, in a supercell of 72 atoms whose images lie 10.0 Å apart. There, at one mean-value k-point, away from Γ, VASP relaxed 19 defect structures with PBEsol, and then, with r²SCAN, the best at each charge that the defect held. A relaxation stops, often at its first step in the second functional, once it is predicted to gain under 4 meV more in the first or 8 meV in the second, and that gain is counted. One that runs out of steps may have up to 50 meV left. The size correction (after Kumagai and Oba) uses a static permittivity of 5.9 to 6.0 by axis.", "An electron that might trap itself beside it wasn't sought.", "The remaining notes are on the crystal's structure and ground state.", "A real form can lie above another if it is made at high pressure or temperature. DFT can also misrank two forms, as r²SCAN puts rutile above anatase, and hcp Co above bcc.", "The gap in r²SCAN is typically 20 to 30% too narrow, by our tests."], "caution": "Some of these results are doubtful; see the notes after them.", "structure": {"cell": {"a": 4.988, "c": 5.676}, "sites": [["Ge", "3a", 0.4511, 0, "1/3"], ["O", "6c", 0.093, 0.6969, 0.4233]], "relaxed_in": "r²SCAN", "starting_structure": "a measured one from the Crystallography Open Database"}, "values": {"stable_charges": null, "transition_levels": null}, "ground_state": {"method": "r²SCAN", "program": "our DFT code", "energy_above_hull_meV_per_atom": 58, "magnetic_order": "none"}, "notes_on_the_results": {"notes": ["VASP then relaxed the perfect cell and three of the defect's structures in HSE06, on the same lattice. The perfect cell's atoms moved by up to 0.02 Å, which gained 0.11 eV, and the defect's structures were given the same moves beforehand. The valence-band top is the perfect cell's highest level, moved by r²SCAN's step from its k-point to the true top. The gap of 5.59 eV is HSE06's by our DFT code on r²SCAN's structure, plus the 0.13 eV by which relaxing widened it at the cell's k-point.", "With r²SCAN, VASP also relaxed the states that are stable or nearly so in a larger supercell, of 162 atoms whose images lie 14.3 Å apart, and corrected them likewise. That changed their energies by −0.01 eV at +1 and −0.01 eV at 0. HSE06 wasn't run in that cell, and its energies at those charges are given the same changes.", "Its levels in HSE06 aren't settled, since the study in r²SCAN, with self-interaction taken out, traps a hole on it, and the hybrid binds it less than that study does, and by under 0.6 eV if at all, starting from a structure from that study.", "Counting from the valence-band top, the study from r²SCAN's energies, in HSE06's gap of 5.46 eV on r²SCAN's structure, has (+1/0) at 0.86 eV. That study's energy at a charge of +1 isn't plain r²SCAN's, whose self-interaction tends to spread a carrier. The trapped hole's energy is taken from its orbital, as calculated in the same structure without that carrier. Not all of that study's levels are settled.", "These further numbers aren't settled. By HSE06's own states, at +2, +1 and 0, (+1/0) lies 0.09 eV above the valence-band top.", "The remaining notes are on the crystal's structure and ground state.", "The crystal lies 58 meV per atom above another structure of this formula, one from the Materials Project in space group P4_2/mnm."]}, "run_times": {"this_property": ["Our DFT code, r²SCAN single point (9 atoms, 100 k-points): 4 s on 4 vCPUs (AMD EPYC).", "Our DFT code, HSE06 single point with band energies (9 atoms, 4×4×4 k-mesh, bands at 3 k-points): 20 s on 16 vCPUs (AMD EPYC).", "Our DFT code, r²SCAN single point with band energies (9 atoms, 144 k-points, bands at 4 k-points): 5 s on 4 vCPUs (AMD EPYC).", "Our DFT code, r²SCAN DFPT Γ-point phonons, permittivity and Born charges with their ground state (9 atoms, 100 k-points, 100-point k-mesh for the density and further k-points of its own for the field's response): 9 s on 16 vCPUs (AMD EPYC).", "pydefect, finite-size charge corrections, 26 runs: 2 to 5 s each on 4 vCPUs, summing to 71 s.", "Its runs, timed or not, include those on the perfect crystal, and the semilocal search for the defect's structures."]}}